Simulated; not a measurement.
{"formula": "La3CeO4Se3", "space_group": "Amm2", "property": "Bader charges", "method": {"name": "r²SCAN, with Bader's analysis of the density", "program": "our DFT code", "known_error": "In our tests on over 100 crystals, our DFT code's and VASP's mean charges of an element differed by 0.01 e in the median, and by about 0.3 e at most, in perchlorates, where our DFT code's match a calculation with all the electrons."}, "notes": ["Sites are numbered by element in the order of the structure's list, and are given only where an element's atoms differ by 0.05 e or more.", "A Bader charge is not an oxidation state: in a salt it's usually smaller, and in an alloy it also counts how the atoms share the space.", "Our own script averages the atoms' charges, and gives any maximum of the density on a bond between two like atoms of a non-metal or metalloid to those atoms.", "Electrons between the atoms, as in an electride, count as an atom's unless the density has a maximum there.", "The remaining notes are on the crystal's structure and ground state.", "r²SCAN leaves the 4f electron of trivalent Ce at the Fermi level, which can make an insulator a metal. A partly filled 4f shell has several states in r²SCAN, and a calculation can end in one that is up to 0.1 eV per atom above the lowest.", "Without a U, r²SCAN can turn an insulating oxide or halide with moments into a metal.", "r²SCAN can give a metal moments that are too large, or that the real one lacks, and can choose the wrong order."], "caution": "The crystal's structure or ground state is in some doubt; see the notes after the results.", "structure": {"cell": {"a": 8.555, "b": 4.091, "c": 13.187}, "sites": [["La", "2a", 0, 0, 0], ["La", "4c", 0.2374, 0, 0.3145], ["Ce", "2b", 0.5, 0, 0.9806], ["O", "2a", 0, 0, 0.4128], ["O", "2b", 0.5, 0, 0.3847], ["O", "4c", 0.2459, 0, 0.9109], ["Se", "2a", 0, 0, 0.6891], ["Se", "4c", 0.3542, 0, 0.6406]], "relaxed_in": "r²SCAN", "starting_structure": "a calculated one from the Open Quantum Materials Database"}, "values": {"mean_charges_e": {"La": 2.05, "Ce": 2.01, "O": -1.36, "Se": -0.92}, "charges_of_unlike_sites_e": {"Se1": -1.2, "Se2": -0.77}, "mean_basin_volumes_Å3": {"La": 20.0, "Ce": 18.6, "O": 14.4, "Se": 31.4}}, "ground_state": {"method": "r²SCAN", "program": "our DFT code", "energy_above_hull_meV_per_atom": 13, "magnetic_order": "antiferromagnetic", "kind_of_order_is_decided_in_this_method": false}, "notes_on_the_results": {"notes": ["The remaining notes are on the crystal's structure and ground state.", "The magnetic order is undecided, since the states that were compared may fill their orbitals differently.", "The ground state's Fermi level lies about 0.2 eV above a gap of about 1.7 eV, with 2 electrons between them for every 22 atoms."]}, "run_times": {"this_property": ["Our DFT code, r²SCAN single point with Bader charges (22 atoms, 192 k-points, spin-polarised): 6.0 min on 16 vCPUs (Intel Xeon)."]}}